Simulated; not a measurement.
{"formula": "PdCrSe4", "space_group": "C2/m", "property": "magnetocrystalline anisotropy and orbital moments", "method": {"name": "r²SCAN with spin–orbit coupling, in the projected form, by second variation, summed by tetrahedra", "program": "dft", "known_error": "On 20 ferromagnetic metals in our tests, given their measured structures and orders, it had the measured easy direction for 16 and the anisotropy constant within a factor of two for 10, but another order can reverse its sign. r²SCAN has no unique form for spins that can tilt. On 60 random magnets with small cells, in the DFT code but with smearing, older PAW data and coarser k-meshes, the spin–orbit part in its multicollinear form, which we trust less, differed from the projected form's by a median of 21%, and had the other sign for 6. In the projected form, second variation came within 10% of self-consistent runs for 56 of the 58 of those that had both."}, "notes": ["The anisotropy is for 0 K, and includes the dipolar energy. We haven't tested the orbital moments against measurements.", "An element's sites are numbered as they come in the structure.", "The remaining notes are on the crystal's structure and ground state.", "Without a U, r²SCAN+rVV10 can turn an insulating sulfide or selenide with moments into a metal, as r²SCAN did GaV₄S₈ in our tests, though most such metals had no gap in HSE06 either.", "r²SCAN+rVV10 can give a metal moments that are too large, or that the real one lacks, and can choose the wrong order."], "values": {"anisotropy_constant_MJ_per_m3": 0.87, "anisotropy_energy_meV_per_magnetic_atom": 0.66, "easy_axis": "[1 0 0.90]", "hard_axis": "[0.03 0 1]", "direction_is_clear_of_the_k_point_error": true, "orbital_moments_μB": {"spins along [1 0 0.90]": {"Cr": -0.007, "Se1": 0.006}, "spins along b": {"Cr": -0.016, "Se1": 0.002}}}, "structure": {"cell": {"a": 12.227, "b": 3.658, "c": 6.319, "beta": 120.37}, "sites": [["Pd", "2a", 0, 0, 0], ["Cr", "2d", 0, 0.5, 0.5], ["Se", "4i", 0.1275, 0, 0.4612], ["Se", "4i", 0.371, 0, 0.042]], "relaxed_in": "r²SCAN+rVV10", "starting_structure": "a calculated one from the Alexandria database"}, "ground_state": {"method": "r²SCAN+rVV10", "program": "dft", "energy_above_hull_meV_per_atom": 34, "magnetic_order": "antiferromagnetic"}, "notes_on_the_results": {"notes": ["In the calculated order, spins are parallel out to 3.66 Å, and opposed in all of the Cr–Cr pairs at 6.32 Å and in none at 6.38 Å. The real crystal's pattern can be another.", "Spin–orbit coupling is added to the collinear state by second variation. In r²SCAN the spin moments within atomic spheres are Cr ±2.71, Se1 ±0.13, Se2 ±0.05 μB.", "The easiest direction is [1 0 0.90]. Spins along b cost 0.66 meV per magnetic atom more, and along [0.03 0 1], the hardest, 0.80. The barrier between the first two is K = 0.87 MJ/m³, to within about 0.11 from the k-points and how they are summed.", "In meV per magnetic atom, the energy along b less that along [1 0 0.90] is made of +0.52 from spin–orbit coupling in second variation with smearing, +0.17 from removing the smearing and −0.02 from the dipolar fields between the atoms (without a sample's shape). Half the change in each element's spin–orbit energy is Pd +0.01, Cr −0.02, Se +0.40. That splits what two elements cause together equally between them, and would add up to the first part if second order were exact.", "Orbital moments are means over a site's atoms, projected on orthogonalised (Löwdin) atomic orbitals, in second variation, and positive where parallel to the atom's spin.", "The dipolar part is summed over the spin density of the run without spin–orbit coupling. It leaves out each atom's field on itself, taking an atom to be all the points that lie nearest to it.", "In its projected form, r²SCAN sees the spin density only along the direction that is being tested, so a tilt of the spins away from that direction has no exchange field.", "The finest k-mesh has 4,860 points. The directions' energies are summed on it by tetrahedra, which have no smearing but converge more slowly with the k-mesh. The density, the spin and orbital moments and the elements' shares have a Gaussian smearing of 0.1 eV. The PAW data and the cutoff, of 528 eV, are the defaults of the DFT code."]}, "run_times": {"this_property": ["r²SCAN single point (12 atoms, 180 k-points, spin-polarised): 28 s on 8 vCPUs (Intel Xeon).", "NumPy and SciPy, dipolar sum over the spin density: 4 s on 8 vCPUs (Intel Xeon).", "r²SCAN single point with force-theorem magnetic anisotropy, continued from the converged state, 2 runs (12 atoms, 180 k-points, spin-polarised): 4.2 min (1,440-point k-mesh for the non-self-consistent bands) and 11 min (4,860-point k-mesh for the non-self-consistent bands) on 8 vCPUs (Intel Xeon).", "Together these used 2.1 vCPU-hours."]}}